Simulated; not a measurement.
{"formula": "CaNi2In5", "space_group": "Immm", "property": "Bader charges", "method": {"name": "r²SCAN, with Bader's analysis of the density", "program": "our DFT code", "known_error": "In our tests on over 100 crystals, our DFT code's and VASP's mean charges of an element differed by 0.01 e in the median, and by about 0.3 e at most, in perchlorates, where our DFT code's match a calculation with all the electrons."}, "notes": ["Sites are numbered by element in the order of the structure's list, and are given only where an element's atoms differ by 0.05 e or more.", "A Bader charge is not an oxidation state: in a salt it's usually smaller, and in an alloy it also counts how the atoms share the space.", "Our own script averages the atoms' charges, and gives any maximum of the density on a bond between two like atoms of a non-metal or metalloid to those atoms.", "Electrons between the atoms, as in an electride, count as an atom's unless the density has a maximum there."], "values": {"mean_charges_e": {"Ca": 1.43, "Ni": -0.66, "In": -0.02}, "charges_of_unlike_sites_e": {"In1": 0.03, "In2": -0.04}, "mean_basin_volumes_Å3": {"Ca": 16.4, "Ni": 18.0, "In": 23.9}}, "structure": {"cell": {"a": 4.263, "b": 7.586, "c": 10.629}, "sites": [["Ca", "2a", 0, 0, 0], ["Ni", "4j", 0.5, 0, 0.2655], ["In", "2d", 0.5, 0, 0.5], ["In", "8l", 0, 0.2009, 0.3451]], "relaxed_in": "r²SCAN", "starting_structure": "a calculated one from the Alexandria database"}, "ground_state": {"method": "r²SCAN", "program": "our DFT code", "energy_above_hull_meV_per_atom": 80, "magnetic_order": "none"}, "run_times": {"this_property": ["Our DFT code, r²SCAN single point with Bader charges (8 atoms, 540 k-points): 38 s on 4 vCPUs (Intel Xeon)."]}}